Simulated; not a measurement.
{"formula": "TlGe3TaO9", "space_group": "P-6c2", "property": "large polarons", "method": {"name": "r²SCAN, by Fröhlich's model and Feynman's solution of it, from the band masses, the Born charges and the vibrations at Γ", "program": "dft", "known_error": "In our tests on six simple semiconductors and halides, the electrons' coupling lay within 20% of the value that follows from measurements in five (listed by Devreese, arXiv:cond-mat/0004497) and was half of it in CuCl (whose measured phonon we took from memory), and holes, edges of d or f bands and compounds of Pb, Bi or Po weren't tested."}, "notes": ["Spin–orbit coupling is left out. Where an edge is made of the levels of Tl or Ta, other than s levels, it can change that carrier's mass severalfold, and the other values change with the mass.", "Masses are in electron masses, at the polar phonons' energy from each band edge, and α is the Fröhlich coupling. The model leaves out short-range forces, which can trap a carrier whatever its α.", "The remaining notes are on the crystal's structure and ground state.", "In a wide-gap oxide of Ti, V, Nb, Ta, Mo or W, the gap in r²SCAN is typically 0 to 15% below the measured edge of absorption, by our tests."], "values": {"electron_frohlich_coupling": null, "electron_polaron_binding_meV": null, "electron_polaron_mass_m_e": null, "hole_frohlich_coupling": 8.71, "hole_polaron_binding_meV": null, "hole_polaron_mass_m_e": null, "mean_longitudinal_polar_phonon_meV": 45}, "structure": {"cell": {"a": 7.047, "c": 10.196}, "sites": [["Tl", "2a", 0, 0, 0], ["Ge", "6k", 0.4511, 0.0445, 0.25], ["Ta", "2c", "1/3", "2/3", 0], ["O", "6k", 0.4032, 0.2666, 0.25], ["O", "12l", 0.1063, 0.4333, 0.1102]], "relaxed_in": "r²SCAN", "starting_structure": "a measured one from the Crystallography Open Database"}, "ground_state": {"method": "r²SCAN", "program": "dft", "energy_above_hull_meV_per_atom": 15, "magnetic_order": "none"}, "notes_on_the_results": {"notes": ["ε∞ is 3.38 and ε₀ is 13.1, and 1/ε∞ − 1/ε₀, as a mean over directions, is 0.219. The longitudinal polar modes that screen most lie between 7 and 112 meV. One mean stands for them only roughly.", "Electrons, at Γ: the conductivity mass is 1.1, and α uses ⟨√m⟩² = 1.4. Summed over the polar modes, α is 5.22, and with a mean phonon of 44 meV the length √(ħ/2mω) is 7.9 Å. The polaron is bound by 247 meV, and its mass is 10. With the band's anisotropy, the coupling is taken to add to the polaron's mass as α = 6.36 would in a round band. By direction and band, the masses run from about 0.52 to 2.7 or more, so one mass stands for them only roughly. The polaron's mass is unsure, since at so strong a coupling it rises steeply with any error in α, and the carrier may trap itself. None of these numbers for the electrons counts as a value, since in r²SCAN another valley at M, or a flat stretch of the band, lies within 0.05 eV of their edge, and the model leaves that out.", "Holes, at K: the conductivity mass is 4.0, and α uses ⟨√m⟩² = 4.1. Summed over the polar modes, α is 8.71, and with a mean phonon of 45 meV the length √(ħ/2mω) is 4.6 Å. The polaron is bound by 490 meV, and its mass is 210. The polaron's binding and mass count as no value, since so strongly coupled a carrier may well trap itself and hop, which a large polaron's model doesn't describe. At 0.30 Å⁻¹ from this edge the band is still within 0.03 eV of it, where even the heaviest fitted mass would put it 0.08 eV away. So the band is flatter along that way than the model takes it to be, or has another valley there, and these carriers' values are rough. Another valley at Γ, 0.13 eV further from the gap, is left out."]}, "run_times": {"this_property": ["r²SCAN DFPT Γ-point phonons, permittivity and Born charges with their ground state (28 atoms, 48 k-points, further k-points of its own for the field's response): 2.5 min on 16 vCPUs (Intel Xeon).", "r²SCAN single point with band energies, 2 runs (28 atoms, 48 k-points): 36 s (bands at 56 k-points) and 45 s (bands at 42 k-points) on 16 vCPUs (Intel Xeon).", "r²SCAN single point with band energies, 4 runs (28 atoms, 48 k-points): from 33 s (bands at 3 k-points) to 46 s (bands at 5 k-points) on 4 vCPUs (Intel Xeon), summing to 2.5 min.", "Together these used 73 vCPU-minutes."]}}